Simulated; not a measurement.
{"formula": "Hf3O3N2", "space_group": "Cm", "property": "point defect", "of": {"defect": "Mn on Hf's site", "site": ["Hf", "2a", 0.0527, 0, 0.6809]}, "method": {"name": "r²SCAN supercell at one k-point, searched from several starting structures in PBEsol, corrected for its size, and set against HSE06's band edges", "program": "VASP 6.6.1, with our DFT code for the band edges and the permittivity, and pydefect 0.10.1 for the correction", "known_error": "Twenty-nine levels of Ti to Cu, nearly all in tetrahedral semiconductors, were 0.2 eV from measured ones on average, but both in gaps of over 3.5 eV were 0.8 too high; formation energies were 0.5 eV off for Schottky and Frenkel pairs, nearly all in halides, and a like calculation of neutral oxygen vacancies was 0.8 eV off."}, "notes": ["The remaining notes are on the crystal's structure and ground state.", "The gap in r²SCAN is typically 20 to 30% too narrow, by our tests."], "caution": "Some of these results are doubtful; see the notes after them.", "values": {"host_band_gap_eV": 4.43, "stable_charges": [3, 2, 1, 0, -1, -2], "transition_levels": [{"charges": "+3/+2", "above_valence_band_eV": 0.11, "below_conduction_band_eV": 4.32}, {"charges": "+2/+1", "above_valence_band_eV": 0.32, "below_conduction_band_eV": 4.11}, {"charges": "+1/0", "above_valence_band_eV": 0.64, "below_conduction_band_eV": 3.79}, {"charges": "0/-1", "above_valence_band_eV": 1.29, "below_conduction_band_eV": 3.13}, {"charges": "-1/-2", "above_valence_band_eV": 2.67, "below_conduction_band_eV": 1.76}], "formation_energy_with_fermi_level_at_valence_band_top_eV": {"+3": 2.02, "+2": 2.13, "+1": 2.45, "0": 3.09, "-1": 4.38, "-2": 7.05, "-3": 12.1}, "formation_energy_with_fermi_level_in_mid_gap_eV": 2.17, "growth_for_these_energies": {"favours_the_defect": "most", "chemical_potentials_from_elements_at_0_K_eV": {"Mn": -0.29, "Hf": -3.06}, "in_equilibrium_with": ["N₂ gas at 1000 K and 1 bar", "solid HfO₂ from the Materials Project", "solid Mn₃N₂ from the Materials Project"]}, "unpaired_electrons": {"+3": 0, "+2": 1, "+1": 2, "0": 3, "-1": 4, "-2": 5}, "capture_of_a_carrier": {"charge_before": -2, "captures": "hole", "zero_phonon_line_eV": 2.67, "relaxation_energy_eV": 0.89, "mean_phonon_energy_meV": 65, "huang_rhys_factor": 13.7, "classical_barrier_to_nonradiative_capture_eV": 0.9, "emission_peak_if_radiative_eV": 1.78, "emission_width_at_300_K_eV": 0.61}}, "structure": {"cell": {"a": 10.465, "b": 4.037, "c": 10.541, "beta": 90.37}, "sites": [["Hf", "2a", 0, 0, 0], ["Hf", "2a", 0.0023, 0, 0.378], ["Hf", "2a", 0.0527, 0, 0.6809], ["Hf", "2a", 0.6686, 0, 0.1891], ["Hf", "2a", 0.7135, 0, 0.5004], ["Hf", "2a", 0.7164, 0, 0.8716], ["O", "2a", 0.1076, 0, 0.1846], ["O", "2a", 0.1689, 0, 0.866], ["O", "2a", 0.8147, 0, 0.3211], ["O", "2a", 0.8191, 0, 0.0563], ["O", "2a", 0.9043, 0, 0.5531], ["O", "2a", 0.9083, 0, 0.8248], ["N", "2a", 0.1591, 0, 0.5114], ["N", "2a", 0.5565, 0, 0.3553], ["N", "2a", 0.5621, 0, 0.0102], ["N", "2a", 0.6225, 0, 0.6931]], "relaxed_in": "r²SCAN", "starting_structure": "a calculated one from the Alexandria database"}, "ground_state": {"method": "r²SCAN", "program": "our DFT code", "energy_above_hull_meV_per_atom": 20, "magnetic_order": "none"}, "notes_on_the_results": {"notes": ["Charges from +3 to −3 were calculated, in a supercell of 80 atoms whose images lie 10.5 Å apart. There, at one mean-value k-point, away from Γ, VASP relaxed 42 defect structures with PBEsol, and then, with r²SCAN, the best at each charge that the defect held. A relaxation stops, often at its first step in the second functional, once it is predicted to gain under 4 meV more in the first or 8 meV in the second, and that gain is counted. One that runs out of steps may have up to 50 meV left. The size correction (after Kumagai and Oba) uses a static permittivity of 12 to 22 by axis. Of three sites it is on the one that is lowest at a charge of +3, by 0.81 and 1.44 eV in PBEsol. Its other charges were started only there, and on another site its levels may differ. Of the six sites that Hf has, only three were calculated.", "Aligned by the mean electrostatic potential, HSE06's valence-band top lies 0.47 eV below r²SCAN's, and its conduction-band bottom 0.34 eV above r²SCAN's, whose gap is 3.62 eV with the supercell's settings. These values leave out spin–orbit coupling, which narrows the ground state's gap by 0.03 eV. Unless it is said below, a deep level stays put while those edges move, so its depth changes by that edge's shift.", "At a charge of +3, it has 3 N at 1.67 to 1.69 Å and 1 O at 1.78 Å, where Hf had 3 O at 2.05 to 2.29 Å and 3 N at 2.11 to 2.15 Å (of which 2 O are now 2.85 to 3.12 Å away), and lies 0.7 Å off the site. At a charge of +2, with one unpaired electron and 74% of the atoms' spin on one Mn, it has 3 N at 1.73 to 1.77 Å and 1 O at 1.82 Å, where Hf had 3 O at 2.05 to 2.29 Å and 3 N at 2.11 to 2.15 Å (of which 2 O are now 2.66 to 2.99 Å away), and lies 0.5 Å off the site. At a charge of +1, with two unpaired electrons and 86% of the atoms' spin on one Mn, it has 1 O at 1.81 Å and 3 N at 1.81 to 1.90 Å, where Hf had 3 O at 2.05 to 2.29 Å and 3 N at 2.11 to 2.15 Å (of which 2 O are now 2.44 to 2.84 Å away), and lies 0.3 Å off the site. At a charge of 0, with three unpaired electrons and 93% of the atoms' spin on one Mn, it has 3 N at 1.86 to 2.08 Å and 3 O at 1.90 to 2.41 Å, where Hf had 3 O at 2.05 to 2.29 Å and 3 N at 2.11 to 2.15 Å. At a charge of −1, with four unpaired electrons and 94% of the atoms' spin on one Mn, it has 3 N at 1.91 to 2.14 Å and 2 O at 2.09 to 2.16 Å, where Hf had 3 O at 2.05 to 2.29 Å and 3 N at 2.11 to 2.15 Å (of which 1 O is now 2.59 Å away).", "These energies put the crystal 1 meV per atom above its competing phases of other formulas, which is within the functional's error, so it is taken as level with them, which narrows the chemical potentials' range or fixes them.", "At a charge of −2 the defect can capture a hole from the valence-band top, which frees 2.67 eV. The atoms then move, by 1.9 amu^½ Å in mass-weighted distance, and give 0.89 eV to phonons, so the emission peaks at 1.78 eV. Of that relaxation, 0.23 eV is the correction for the cell's size, mostly for the ions' polarisation beyond it. The motion and its forces are only those within the cell. By the forces that set off that motion, the phonons' mean energy is 65 meV, and so the Huang–Rhys factor is 14. That makes the band 0.56 eV wide at half its height in the cold, and 0.61 eV at 300 K. The two states' parabolas cross 0.90 eV up, which is the classical barrier to capture without light. Any error in HSE06's gap passes into these energies. Stiff modes rule the phonons' mean energy, so the Huang–Rhys factor is a lower bound. This isn't the light of a transition within Mn's own d or f shells, which wasn't calculated. The hole is taken from its band's edge, though by this method it first traps itself in this crystal, by perhaps 0.27 eV, which would lower the zero-phonon line by as much. In our tests in GaN, this method's emission peaks were 0.15 to 0.9 eV too low.", "At a charge of −1 at least one starting structure didn't settle, or rearranged the whole cell, and is left out. Where Mn has a partly filled d or f shell, its levels are less sure, since r²SCAN misplaces such a shell. That near the valence-band top, and at so high a charge, (+3/+2) may not lie in the gap at all, given the error of the correction for the cell's size.", "N₂ and O₂ are taken as no richer than at 1000 K and 1 bar, and all else is at 0 K. With the Fermi level less than 0.90 eV below the conduction-band bottom its energy is below zero, so it would form until it had pushed the Fermi level back.", "At a charge of −3, where it isn't stable, the last carriers may be the band's own, which only so small a cell holds near the defect. The level (+3/+2) lies inside r²SCAN's own valence band, and would leave the gap if it moved with that edge to HSE06's. The level (+2/+1) lies inside r²SCAN's own valence band, and would leave the gap if it moved with that edge to HSE06's. By this method, the last hole at a charge of +3 and +2 is bound hardly more deeply, if at all, than one that traps itself in the perfect crystal, which gains perhaps 0.27 eV with its self-interaction avoided. So it may belong or pass to the host, and those charges may not be stable. The charge +2 is stable by only 0.10 eV, which is within this method's error, so it may not be stable at all. Its structure at a charge of −2 isn't described here, and may differ by bonds that are broken or made. Only the nearest neighbours are listed, so longer bonds may be left out. HSE06 often makes so wide a gap too narrow, by a few tenths of an eV or, in the widest, by over 2 eV, so levels may lie further from one edge or both than is given, and one just inside the true gap may be missed. The edges' error also passes into the formation energies of charged states, and of those with a shallow or localised carrier.", "The remaining notes are on the crystal's structure and ground state.", "The crystal lies 20 meV per atom above another structure of this formula, one from our own calculations in space group Cmc2_1."]}, "run_times": {"this_property": ["Our DFT code, r²SCAN single point (16 atoms, 48 k-points): 20 s on 4 vCPUs (AMD EPYC).", "Our DFT code, HSE06 single point with band energies (16 atoms, 24 k-points, bands at 3 k-points): 87 s on 16 vCPUs (AMD EPYC).", "Our DFT code, r²SCAN single point with band energies (16 atoms, 98 k-points, bands at 4 k-points): 25 s on 4 vCPUs (AMD EPYC).", "Our DFT code, r²SCAN DFPT Γ-point phonons, permittivity and Born charges with their ground state (16 atoms, 48 k-points, further k-points of its own for the field's response): 89 s on 16 vCPUs (AMD EPYC).", "pydefect, finite-size charge corrections, 44 runs: 2 to 3 s each on 4 vCPUs, summing to 1.7 min.", "Its runs, timed or not, include those on the perfect crystal, and any on an element, but not those behind its hull of competing phases."]}}